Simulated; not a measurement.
{"formula": "Sr3Pd4Bi4", "space_group": "Immm", "property": "orbital make-up of the electronic states", "method": {"name": "r²SCAN+rVV10, with Löwdin's projections of the states", "program": "our DFT code", "known_error": "In our tests on 61 crystals, our DFT code and VASP agreed within 0.05 eV on a centre and 1 point on a share nine times in ten, but another choice of orbitals often changes a share by 10 to 60% of itself, and typically moves a centre by 0.1 eV, or by 0.3 for an early metal's d and 0.7 for a metal's p."}, "notes": ["Our DFT code projects the states on free atoms' orbitals, made orthogonal by Löwdin's method, and our own script averages over energy, so counts and shares are approximate.", "A shell's centre is the mean energy of the middle 80% of its filled states, over all its element's atoms, and its marks are the means around their 10% and 90% points. Its count includes its share of the bonds, so a formally empty shell has one too.", "Energies are from the Fermi level, and states are counted down to −12 eV, or −17 for Bi 6s and Bi 6p. A shell may have gaps between its marks, so its centre is a mean and needn't be a level. Weight in a distant band can pull a mark far out, and the centre too.", "Densities of states are of both spins, and are converged to about 5%, except beside narrow peaks and in dips. Those at the Fermi level are averaged over about 0.1 eV, so beside a steep edge they take in its tail.", "The rest of the states lies in shells that aren't named, such as most elements' outer s, or in no orbital, as between the atoms. Most metals' empty p shells aren't projected on, so their neighbours' counts and shares take in part of that weight.", "The empty d shell of Sr is projected on for the shares, and not for the counts.", "The d shell of Sr is wide enough to take in part of the neighbours' states, so its weight at the Fermi level can be too high.", "These states are calculated without spin–orbit coupling, which would split Bi 6p."], "values": {"filled_shells": {"Pd 4d": {"electrons_per_atom": 9.5, "centre_eV": -2.86, "lower_mark_eV": -4.2, "upper_mark_eV": -1.5}, "Bi 6s": {"electrons_per_atom": 1.7, "centre_eV": -11.24, "lower_mark_eV": -11.9, "upper_mark_eV": -6.9}, "Bi 6p": {"electrons_per_atom": 3.9, "centre_eV": -2.75, "lower_mark_eV": -4.7, "upper_mark_eV": -0.5}}, "states_at_the_fermi_level_per_eV_per_atom": 0.47, "mean_states_per_eV_per_atom_in_ranges_from_the_fermi_level": {"−1.5 to 0 eV": 0.59, "−0.3 to 0 eV": 0.48, "0 to 0.3 eV": 0.42, "0 to 1.5 eV": 0.35}, "shares_at_the_fermi_level_percent": {"Bi 6p": 46, "Pd 4d": 24, "Sr 4d": 19, "Bi 6s": 3, "the rest": 8}, "states_at_the_fermi_level_per_eV_per_atom_of_its_element": {"Sr 4d": 0.32, "Pd 4d": 0.31, "Bi 6s": 0.042, "Bi 6p": 0.58}}, "structure": {"cell": {"a": 4.606, "b": 4.783, "c": 27.028}, "sites": [["Sr", "2a", 0, 0, 0], ["Sr", "4j", 0.5, 0, 0.3471], ["Pd", "4i", 0, 0, 0.2514], ["Pd", "4j", 0.5, 0, 0.0981], ["Bi", "4i", 0, 0, 0.4438], ["Bi", "4j", 0.5, 0, 0.1972]], "relaxed_in": "r²SCAN+rVV10", "starting_structure": "a calculated one from the Alexandria database"}, "ground_state": {"method": "r²SCAN+rVV10", "program": "our DFT code", "energy_above_hull_meV_per_atom": 41, "magnetic_order": "none"}, "notes_on_the_results": {"notes": ["Within 1.5 eV of the Fermi level the density of states, per eV and atom and averaged over about 0.1 eV, is highest (0.79) at −1.05 eV. Within 1.5 eV of the Fermi level it is lowest (0.22) at +0.85 eV."]}, "run_times": {"this_property": ["Our DFT code, r²SCAN+rVV10 single point with density of states, 2 runs (11 atoms, 8×8×8 k-mesh, 15×15×15 k-mesh for the density of states): 87 s to 1.7 min each on 16 vCPUs (AMD EPYC).", "Of these, the runs added for the analysis of the shells (methods run: r²SCAN+rVV10) used 27 vCPU-minutes.", "Of these, the runs added for the analysis of the Fermi level (methods run: r²SCAN+rVV10) used 23 vCPU-minutes.", "A calculation may also rest on runs that weren't added for it."]}}